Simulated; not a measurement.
{"film": "amorphous In–Zn oxide (In:Zn = 1:5)", "defect": "one or two trapped holes", "series": "Trapped holes in amorphous In–Zn oxide (In:Zn = 1:5), from site to site", "method": "Plane-wave PAW DFT in our DFT code, at the one k-point (¼, ¼, ¼) and at the film's own fixed lattice. r²SCAN found the structures, with the middle of a smooth cutoff at 330 eV in the searches and then at 540 eV. HSE06, DD-PBE0 and HISS are single points at those structures, at 510 eV. DD-PBE0 has 1/ε∞ = 0.253 of exact exchange, by the film's calculated ε∞, and HISS is a double range-separated hybrid. An even number of electrons was relaxed without spin, and then tested for a lower magnetic state in r²SCAN, but not in the hybrids. \"HSE06, relaxed\" is no single point, but has each structure converged again in HSE06. At each charge DFT relaxed starting structures about the site. Where a first round of those gave a form of the wanted sort, with an even number of electrons, a learned potential proposed more. The lowest form of that sort was taken, which needn't be the lowest in the cell. Where hops were searched, it then settled, step by step, into any lower minimum that it reaches with its charge kept, either over less than 0.2 eV or, if that minimum is no hop away, by a way no higher than its lowest hop. The film wasn't annealed about it. No atom comes or goes, and charge 0 is the perfect film. At +2 two O are bonded, as a peroxide. The first starts lay within about 3.5 Å of the chosen O, and were followed wherever they relaxed to. At +1 one hole is trapped, within 4.2 Å of the chosen O, and may lie on other atoms. A single hole counts as trapped if two atoms have at least 0.45 of its spin in r²SCAN, by Hirshfeld's moments. r²SCAN tends to spread a hole, and to distort the film too little about it. It may find none where a hybrid would, and the hybrids' single points may bind one too weakly. That, or a missed form, would make the correlation energy U too low. So a hole was also relaxed in HSE06 directly, with the metals pushed back from one O near the defect, and the spin set there. It began from r²SCAN's lowest minimum, or from the form with no hole, and r²SCAN's starts may include its result. In \"HSE06, relaxed\", levels and comparisons between sites take the lower of the two forms, unless that hole went over 4.2 Å away. Where it's over 0.1 eV the lower, those comparisons leave out the other methods' values that involve this charge, as a film's means always do. They leave out those values in every method where HSE06's hole didn't stay at the defect, and r²SCAN's lies over 0.2 eV above one that spread or went elsewhere. A formation energy has the Fermi level at the same method's conduction edge and has Kumagai and Oba's correction for a charge's images. A level (q/q′) is the Fermi level at which those charges' lowest forms tie. Unless they say otherwise, levels are counted from the same method's conduction edge in the perfect cell, with its atoms at rest, so a positive one is in the band. The valence edge is that cell's highest filled level, and a level under it means that the holes would rather be in the band. Two charges' forms may lie at different places, and what is calculated from both then includes the energy of that move. The edges are from a 2×2×2 mesh through Γ. Electrons that spread over more than a quarter of the atoms are the band's, and give no value. Atoms' charges and spins, lengths and harmonic wavenumbers are r²SCAN's, the last with all but the defect's own atoms held. A free energy adds the ideal gases, those atoms' modes and an O₂'s spin states, less the chosen O's three modes for each O of the film that those atoms include or replace, and no other change in the film's vibrations or edges. To see whether the glass itself had relaxed, each of r²SCAN's forms was undone and relaxed, which can miss a gain. A form one hop away wasn't, and may include one. It's the end of a hop that was recorded, and others may end lower. In, Ga and Zn count as bonded to O, F or N within 2.65, 2.35 and 2.5 Å, and to Cl within 0.35 more. Two anions are bonded within 2.1 Å, or 2.3 with Cl. A metal's count of O leaves out an added O₂. Its bond to O is broken or made if it passes that length by 0.15 Å on both sides. Coordinates are in Å from the middle of the defect's anions, or from the O that has most of a lone hole, as are a form's distances to the chosen site and to other forms. The film's change leaves out any atom that is added or taken out, with its bonds.", "film's_making": "The film is modelled by 6 cubic, periodic and stoichiometric cells of 150 atoms, with no surface and no hydrogen of their own. A learned potential cooled each from a melt, at 30 K/ps from 1,900 to 700 K, at no pressure. Most compositions were cooled more slowly, but those like this one then tend to crystallise. 2 more of this film's cells were dropped for beginning to crystallise. r²SCAN relaxed the cells to zero pressure, though a cube keeps a shear stress of about 1 GPa, and aged them: it put a vacancy (neutral, and +2) or a proton at each O, or a hydride beside each metal atom, relaxed, undid that and relaxed again, and kept any form that was over 0.04 eV lower with no O–O or metal–metal bond. A wider search can still find lower ones. A sputtered or ALD film isn't made so, and its structure may differ.", "known_errors": "At 30 sites of ten such defects in three compositions, r²SCAN's search was repeated with up to twice the starts and other random shakes. Of their 55 forms, 51 kept their energy within 0.05 eV. The other four differed by 0.3 to 0.5 eV (20 to 35% of r²SCAN's mean gap), two each way, so a search can miss a lower form. In cells four times as large, relaxed again in r²SCAN at the lower cutoff and with no new search, 55 formation energies moved by 0.13 eV, and 39 levels by 0.12 (root mean squares; both about 9% of that gap). Those of charged added O, of two holes and of two trapped electrons moved by up to 0.5. One lone hole spread further there. At the same structures, 16 r²SCAN levels differed in VASP by 0.04 eV, and 47 formation energies by 0.08 (root mean squares; 3 and 6% of that gap). From each method's conduction edge, 27 two-electron levels of added O, and of N, F or Cl in an O's place, lay on average 0.60 eV higher in r²SCAN than in the RPA with G₀W₀'s edge, and 0.42 higher in HSE06 (20 and 14% of G₀W₀'s gap). DD-PBE0's and HISS's differed from the RPA's by 2 and 4% of it (root mean squares).", "lab_check": "No energy or level of this defect in an amorphous film was compared with a measurement, so those and their trends with composition are unchecked. We found no sound measured energy of a peroxide of In, Ga or Zn. In crystals, the enthalpies of making Li₂O₂, SrO₂ and BaO₂ from their metals' oxides and O₂ were compared with measured ones, at 298 K and with r²SCAN's harmonic modes. HSE06's were too high by 0.29 eV for each added O (a root mean square; 49% of their size), which misses our bar of 0.2 eV, DD-PBE0's by 49%, HISS's by 41% and r²SCAN's by 27%. HSE06's changes between metals were off by 17% of the measured changes, within our bar of 50%. In crystalline β-Ga₂O₃ a spin resonance is put down to a hole that traps itself on one O, though that is disputed. r²SCAN's search found none there, which is a miss. HSE06's direct relaxation was added after that, and so doesn't count, but traps one, with its level 0.14 eV (3% of the gap) over the valence edge. HSE06's gap of amorphous InGaZnO₄ is 21% under measured ones, and DD-PBE0's and HISS's are 8 to 9% over.", "cell": {"atoms": "In12 Zn60 O78", "side_Å": 12.22, "film's_density_g/cm³": 5.92}, "site": "cell 6, site 128, an O that was chosen for having the largest share of its cell's highest filled level in r²SCAN", "that_O_in_the_perfect_film": {"its_metals_(and_how_many_O_each_has)": "Zn at 1.97 Å (4 O), Zn at 1.98 Å (4 O), Zn at 2.09 Å (4 O), In at 2.10 Å (6 O)", "Bader_charge_e": -1.29, "electron's_potential_energy_over_the_mean_at_O_eV": 0.48, "atoms_within_3.5_Å_of_it_xyz": "O 0.00 0.00 0.00; Zn -0.27 -1.87 -0.57; Zn -1.07 0.78 1.47; Zn 1.54 -0.76 1.19; In 1.35 1.28 -0.98; O 0.49 -0.03 2.63; Zn -1.53 0.00 -2.34; O 2.84 -0.10 -0.12; O -2.62 1.00 -0.94; O 0.22 0.61 -2.89; O -2.00 -1.72 -1.43; O -0.69 -2.74 1.15; O 1.24 -2.12 -1.82; O -2.41 -0.68 1.75; Zn -3.01 -0.79 -0.04; Zn -0.74 -1.53 2.69; O 0.17 3.01 -1.20; O 2.10 2.40 0.82; O -1.46 2.69 1.44"}, "cell's_gap_eV": {"r²SCAN": 0.99, "HSE06": 2.12, "DD-PBE0": 2.84, "HISS": 3.03, "HSE06, relaxed": 2.14}, "calculated_static_permittivity_in_the_correction": 12.1, "charges": [{"charge": "+2", "starting_structures": "49", "it_is": "a peroxide ion", "bonds": ["O–O at 1.511 Å"], "its_anions": [{"atom": "O", "its_metals_(and_how_many_O_each_has)": "Zn at 1.99 Å (4 O), Zn at 2.01 Å (4 O)", "Bader_charge_e": -0.68}, {"atom": "O", "its_metals_(and_how_many_O_each_has)": "Zn at 2.09 Å (4 O), Zn at 2.15 Å (4 O), In at 2.30 Å (6 O)", "Bader_charge_e": -0.73}], "from_the_chosen_site_Å": 1.19, "film's_change": {"furthest_move": "Zn by 0.86 Å", "move_over_0.5_Å": "3 Zn and 1 O", "bonds_broken": "2 In–O and 3 Zn–O", "bonds_made": "3 Zn–O"}, "atoms_within_3.5_Å_xyz": "O 0.28 -0.07 0.70; O -0.28 0.07 -0.70; Zn -1.10 -1.34 1.42; Zn 2.06 -0.86 0.28; Zn -2.06 0.94 -0.02; Zn -0.43 -1.87 -1.62; In 1.13 1.28 -2.07; O -0.94 -2.73 0.03; O 2.55 -0.16 -1.45; O -2.87 -0.70 0.57; O 1.83 2.39 -0.32; Zn 0.23 2.97 0.61; O -1.75 2.78 0.27; O 1.87 -2.75 0.40", "its_own_atoms'_wavenumbers_cm⁻¹": [819, 471, 395, 354, 306, 203], "formation_energy_eV": {"r²SCAN": 2.47, "HSE06": 2.8, "DD-PBE0": 3.44, "HISS": 3.77, "HSE06, relaxed": 2.82}, "of_which_the_images'_correction_in_r²SCAN_eV": 0.41}, {"charge": "+1", "starting_structures": "12, of which 12 spread the hole over many atoms", "no_form_in_r²SCAN": "r²SCAN found none here.", "the_hole_as_it_relaxed_in_HSE06_directly,_with_that_method's_lengths_and_spins": {"atoms_with_at_least_0.1_of_the_hole's_spin": [{"atom": "O", "its_metals_(and_how_many_O_each_has)": "Zn at 1.93 Å (4 O), Zn at 1.99 Å (4 O), Zn at 2.04 Å (4 O)", "spin": 0.72}, {"atom": "O", "its_metals_(and_how_many_O_each_has)": "Zn at 1.97 Å (4 O), Zn at 2.02 Å (4 O), Zn at 2.06 Å (4 O), In at 2.17 Å (6 O)", "spin": 0.16, "from_the_first_Å": 2.56}], "from_the_chosen_site_Å": 2.86, "from_the_other_charges'_forms_Å": {"+2": 1.7}, "film's_change": {"furthest_move": "Zn by 0.68 Å", "move_over_0.5_Å": "1 Zn", "bonds_broken": "1 Zn–O", "bonds_made": "1 Zn–O"}, "formation_energy_eV": {"HSE06, relaxed": 1.73}}}], "levels_from_the_conduction_edge_eV": {"(+2/0)": {"r²SCAN": -1.23, "HSE06": -1.4, "DD-PBE0": -1.72, "HISS": -1.88, "HSE06, relaxed": -1.41}, "(+2/+1)": {"HSE06, relaxed": -1.09}, "(+1/0)": {"HSE06, relaxed": -1.73}}, "those_levels_over_the_valence_edge_eV": {"(+2/0)": {"r²SCAN": -0.24, "HSE06": 0.72, "DD-PBE0": 1.11, "HISS": 1.15, "HSE06, relaxed": 0.73}, "(+2/+1)": {"HSE06, relaxed": 1.05}, "(+1/0)": {"HSE06, relaxed": 0.41}}, "correlation_energy_U,_the_second_electron's_level_less_the_first's_eV": {"HSE06, relaxed": -0.64}, "notes": ["In r²SCAN the level (+2/0) is under the valence edge, so that charge's holes would rather be in the band."], "note_on_the_runs": "A run of rough relaxations has up to four, with the time of all and the steps of the longest.", "run_times": ["rough r²SCAN relaxations of a search, in our DFT code, 32 runs (150 atoms): 106 to 2,054 s each on 4 vCPUs (AMD EPYC, Intel Xeon).", "relaxations with a learned potential, and not DFT (150 atoms): 6 s on one shared H100.", "r²SCAN relaxation and single point, in our DFT code, 2 runs (150 atoms): 115 to 494 s each on 8 vCPUs (AMD EPYC, Intel Xeon).", "single points in HSE06, DD-PBE0, HISS, with the search for lower states, in our DFT code (150 atoms): 37 s on one H100.", "HSE06 relaxation and single point, in our DFT code, 2 runs (150 atoms): 21 to 61 s each on one H100.", "r²SCAN force constants by finite differences, in our DFT code, 2 runs (150 atoms): 142 to 288 s each on 8 vCPUs (AMD EPYC, Intel Xeon).", "rough r²SCAN relaxations of a search, in our DFT code (150 atoms): 28 s on 8 vCPUs (AMD EPYC).", "single points in HSE06, DD-PBE0, HISS, with the search for lower states, in our DFT code (150 atoms): 672 s on 16 vCPUs (Intel Xeon).", "HSE06 relaxation and single point, in our DFT code (150 atoms): 268 s on 16 vCPUs (AMD EPYC).", "single points in r²SCAN, HSE06, DD-PBE0, HISS, with the search for lower states, in our DFT code (150 atoms): 3,629 s on 16 vCPUs (AMD EPYC).", "single points in HSE06, with the search for lower states, in our DFT code (150 atoms): 1,256 s on 16 vCPUs (AMD EPYC)."]}